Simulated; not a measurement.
{"subject": "Segregation of Ti in place of Al to the Σ5 (310)[001] symmetric tilt boundary of CuAl2 (θ phase)", "series": ["Guests in place of Al at the Σ5 (310)[001] symmetric tilt boundary of CuAl2 (θ phase), in which the guest changes", "Ti in place of Al at the grain boundaries of CuAl2 (θ phase), in which the boundary changes"], "method": "Plane-wave PAW r²SCAN, at a cutoff of 450 eV, with no spin–orbit coupling, zero-point energy or entropy. The periodic cell has 168 sites and one guest for every 0.91 nm² of the boundary, 9.6 Å from its images. Its size is fixed, and its second boundary, whose atoms are held, is 13.4 Å away. The learned potential PET-MAD proposed forms at the boundary from 66 starts. r²SCAN relaxed 7 of those forms, mostly the likeliest to be lowest. The perfect crystal, in a cell of 96 sites, was searched likewise. Throughout, the perfect crystal included, the guest replaces one Al atom. It may prefer another sort of site, which isn't compared here. A guest beside a vacancy wasn't tried, and a large one may lie lower there. Relaxations ran to 0.015 eV/Å, looser than the program's default, on 4 k-points with a Gaussian smearing of 0.25 eV. Each energy is a single point on 23 k-points, at a smearing of 0.15 eV, with a search for lower electronic states, extrapolated to no smearing. In those the program solves a few k-points and interpolates to the rest, which isn't its default, and the search's trials take a coarser mesh. The other cells' meshes are about as dense. The other methods are such single points on r²SCAN's lowest structures, scaled to their own volume of CuAl2: PBEsol (360 eV, lengths × 1.0011) and RPBE (360 eV, lengths × 1.0199). Neighbours are an element's atoms up to 1.25 times as far as its nearest. A segregation energy is a form's energy less that of the guest's lowest form in the perfect crystal, so a negative one means that the boundary binds it. Whether the guest would dissolve or precipitate isn't tested.", "known_errors": "In our tests on 6 cases in conducting compounds, twice the area moved the lowest segregation energy by 0.03 eV on average (3% of the mean size, and at most 0.05 eV), and the change in the work of separation by 0.02 eV on average (2% of the mean size, and at most 0.03 eV). Harder searches on other potentials found a form over 0.05 eV lower, in the bulk or at the boundary, in 1 of 20 random cases, and on the faces in 1 of 20. The wider cells were of NiAl, RuAl and TiN, the searches were in those, ZrN and TaN, and neither had a silicide or an antisite.", "lab_check": "Too few measurements could be compared to pass or fail our segregation energies in conducting compounds. Against the only one, a loosely measured free energy in NiAl, r²SCAN bound the guest too strongly, by 438% of the measured size.", "clean_boundary": {"method": "r²SCAN", "crystal": "θ phase", "sigma": 5, "disorientation_deg": 36.87, "energy_J_m2": 0.273, "excess_volume_A": 0.07, "work_of_separation_J_m2": 2.49, "roomiest_hole_radius_A": 1.96, "roomiest_hole_radius_in_the_bulk_A": 1.85, "repeat_in_coincidence_cells": 1, "found_by": "A search of 829 trials on interatomic potentials, ranked by the learned PET-MAD, varied the grains' slide, the boundary's number of atoms and its repeat, at the crystal's composition. r²SCAN relaxed the lowest candidates, and this is the lowest of those that ended soundly, or the simplest that ties with it."}, "in_the_perfect_crystal": [{"form": "in place of Al", "r²SCAN": {"site_without_the_guest": {"neighbours": "4 Cu at a mean 2.56 Å and 11 Al at a mean 3.04 Å", "Voronoi_volume_A3": 15.6}, "guest_to_neighbours_A": {"Cu": [2.66, 2.66, 2.67, 2.67], "Al": [2.69, 2.89, 2.89, 2.96, 2.96, 2.97, 2.97, 3.11, 3.11, 3.29, 3.29]}, "guest_Voronoi_volume_A3": 15.9, "largest_move_of_the_host_A": 0.15, "guest_Bader_charge_e": 1.14}}], "at_the_boundary": [{"form": "in place of Al, on the plane (the roomiest site)", "such_places_per_nm2": 2.2, "r²SCAN": {"site_without_the_guest": {"neighbours": "7 Al at a mean 2.88 Å and 4 Cu at a mean 2.83 Å", "Voronoi_volume_A3": 17.2}, "guest_to_neighbours_A": {"Al": [2.71, 2.72, 2.82, 2.83, 2.93, 2.95, 3.06, 3.25, 3.26, 3.31, 3.31], "Cu": [2.93, 2.93, 2.93, 2.94]}, "guest_Voronoi_volume_A3": 17.3, "largest_move_of_the_host_A": 0.12, "guest_Bader_charge_e": 1.09, "segregation_energy_eV": -0.51}}, {"form": "in place of Al, 1.5 Å from the plane", "such_places_per_nm2": 4.39, "r²SCAN": {"site_without_the_guest": {"neighbours": "4 Cu at a mean 2.59 Å and 11 Al at a mean 3.04 Å", "Voronoi_volume_A3": 15.9}, "guest_off_that_site_A": 0.52, "guest_to_neighbours_A": {"Al": [2.71, 2.82, 2.83, 2.89, 2.89, 2.95, 2.97, 3.03, 3.04], "Cu": [2.73, 2.74, 2.88, 2.88]}, "guest_Voronoi_volume_A3": 16.7, "largest_move_of_the_host_A": 0.38, "guest_Bader_charge_e": 1.15, "segregation_energy_eV": -0.21}}, {"form": "in place of Al, on the plane", "such_places_per_nm2": 2.2, "r²SCAN": {"site_without_the_guest": {"neighbours": "2 Cu at a mean 2.54 Å and 11 Al at a mean 2.90 Å", "Voronoi_volume_A3": 15.5}, "guest_to_neighbours_A": {"Cu": [2.66, 2.67], "Al": [2.7, 2.7, 2.89, 2.89, 2.9, 2.9, 2.95, 2.96, 2.96, 2.96, 2.97]}, "guest_Voronoi_volume_A3": 15.8, "largest_move_of_the_host_A": 0.16, "guest_Bader_charge_e": 0.91, "segregation_energy_eV": -0.19}}, {"form": "in place of Al, 2.3 Å from the plane", "such_places_per_nm2": 4.39, "r²SCAN": {"site_without_the_guest": {"neighbours": "4 Cu at a mean 2.53 Å and 9 Al at a mean 2.99 Å", "Voronoi_volume_A3": 15.4}, "guest_to_neighbours_A": {"Cu": [2.61, 2.61, 2.64, 2.65], "Al": [2.65, 2.81, 2.81, 2.91, 3.05, 3.05, 3.06, 3.07, 3.13, 3.15, 3.17]}, "guest_Voronoi_volume_A3": 15.4, "largest_move_of_the_host_A": 0.24, "guest_Bader_charge_e": 1.15, "segregation_energy_eV": 0.01}}, {"form": "in place of Al, 1.6 Å from the plane", "such_places_per_nm2": 4.39, "r²SCAN": {"site_without_the_guest": {"neighbours": "4 Cu at a mean 2.53 Å and 11 Al at a mean 3.10 Å", "Voronoi_volume_A3": 16.0}, "guest_to_neighbours_A": {"Cu": [2.63, 2.65, 2.66, 2.67], "Al": [2.69, 2.94, 2.97, 2.97, 2.98, 2.98, 3.09, 3.09, 3.11, 3.15]}, "guest_Voronoi_volume_A3": 16.1, "largest_move_of_the_host_A": 0.39, "guest_Bader_charge_e": 1.12, "segregation_energy_eV": 0.07}}, {"form": "in place of Al, on the plane", "such_places_per_nm2": 2.2, "r²SCAN": {"site_without_the_guest": {"neighbours": "6 Cu at a mean 2.66 Å and 11 Al at a mean 3.20 Å", "Voronoi_volume_A3": 16.2}, "guest_to_neighbours_A": {"Cu": [2.71, 2.71, 2.73, 2.74, 2.74, 2.74], "Al": [2.92, 2.92, 2.93, 2.95, 2.95, 2.95, 2.95, 3.43, 3.43, 3.49, 3.49]}, "guest_Voronoi_volume_A3": 16.1, "largest_move_of_the_host_A": 0.2, "guest_Bader_charge_e": 1.29, "segregation_energy_eV": 0.11}}, {"form": "in place of Al, on the plane (the tightest site)", "such_places_per_nm2": 2.2, "r²SCAN": {"site_without_the_guest": {"neighbours": "4 Cu at a mean 2.38 Å and 9 Al at a mean 2.93 Å", "Voronoi_volume_A3": 13.7}, "guest_to_neighbours_A": {"Cu": [2.5, 2.5, 2.5, 2.5], "Al": [2.69, 2.7, 2.79, 2.79, 2.83, 3.04, 3.04, 3.23, 3.24]}, "guest_Voronoi_volume_A3": 14.3, "largest_move_of_the_host_A": 0.14, "guest_Bader_charge_e": 1.08, "segregation_energy_eV": 0.57}}], "lowest_form": {"segregation_energy_eV": {"r²SCAN": -0.51, "PBEsol": -0.44, "RPBE": -0.41}, "agreement": "The methods agree on the sign. In r²SCAN, PBEsol and RPBE the boundary binds the guest. They span 0.10 eV, or 20% of the largest."}, "cohesion": {"method": "The cell is parted at a cut whose work is within 3% of the least that was found for the clean boundary, by 13 Å of vacuum, with a dipole correction, and relaxed. The change in the work of separation is the guest's energy on the faces less that in its lowest form at the boundary (Rice and Wang's measure), so a positive one strengthens it and a negative one embrittles it. This is ideal brittle parting, with no plasticity, and it matters only as far as the guest gathers there. r²SCAN relaxed 6 of the potential's forms on the faces.", "lab_check": "Too few measurements could be compared to pass or fail our changes to cohesion in conducting compounds. r²SCAN had the right sign for 0 of 2 guests that mechanical tests find to strengthen NiAl's boundaries, or for 2 of 2 with the guest left where the cut finds it. No other compound was checked.", "with_the_guest_in_its_lowest_form_on_or_just_under_either_face": {"form": "in place of Al, 2.2 Å beneath the outermost plane of a face that ends in Al and Cu", "r²SCAN": {"site_without_the_guest": {"neighbours": "4 Cu at a mean 2.53 Å and 11 Al at a mean 3.01 Å", "Voronoi_volume_A3": 15.1}, "guest_to_neighbours_A": {"Al": [2.63, 2.88, 2.89, 2.89, 2.9, 2.92, 2.96, 3.02, 3.16], "Cu": [2.65, 2.66, 2.7, 2.7]}, "guest_Voronoi_volume_A3": 15.7, "largest_move_of_the_host_A": 0.79, "guest_Bader_charge_e": 1.12, "change_in_work_function_eV": 0.08, "segregation_energy_eV": -0.02}, "change_in_work_of_separation_eV_per_guest": {"r²SCAN": 0.49, "PBEsol": 0.33, "RPBE": 0.41}, "at_this_coverage": {"r²SCAN": {"J_m2": 0.09, "percent_of_the_clean_work": 3.5}}, "agreement": "The methods agree on the sign. In r²SCAN, PBEsol and RPBE it raises the work of separation of the boundary. They span 0.16 eV, or 33% of the largest."}, "with_the_guest_left_where_that_cut_finds_it": {"form": "in place of Al, 0.7 Å beneath the outermost plane of a face that ends in Al and Cu, though open to the vacuum", "r²SCAN": {"site_without_the_guest": {"neighbours": "2 Cu at a mean 2.57 Å and 8 Al at a mean 2.93 Å"}, "guest_to_neighbours_A": {"Cu": [2.67, 2.67], "Al": [2.67, 2.67, 2.68, 2.93, 2.94, 2.98, 2.98, 3.13, 3.14]}, "largest_move_of_the_host_A": 0.39, "guest_Bader_charge_e": 0.97, "change_in_work_function_eV": 0.02, "segregation_energy_eV": 0.07}, "change_in_work_of_separation_eV_per_guest": {"r²SCAN": 0.58, "PBEsol": 0.46, "RPBE": 0.47}, "at_this_coverage": {"r²SCAN": {"J_m2": 0.1, "percent_of_the_clean_work": 4.1}}, "agreement": "The methods agree on the sign. In r²SCAN, PBEsol and RPBE it raises the work of this parting, which isn't the easiest. They span 0.12 eV, or 21% of the largest."}}, "structure": {"about": "The lowest form at the boundary, relaxed in r²SCAN, in Å, from the guest outwards. The boundary is normal to z.", "cell": [[9.599, 0.0, 0.0], [-2.4, 9.489, 0.0], [0.0, 0.0, 26.702]], "atoms": "Ti 0.00 0.00 0.00; Al -2.40 1.26 0.00; Al 2.35 1.37 0.00; Al -0.02 -2.36 -1.55; Al -0.02 -2.36 1.55; Al 2.29 -1.82 0.00; Cu 1.15 1.79 -2.01; Cu 1.14 1.80 2.01; Cu -1.20 1.78 -2.00; Cu -1.20 1.79 2.00; Al -2.33 -1.80 0.00; Al -0.03 3.06 0.00; Al 2.33 -0.41 -2.23; Al 2.33 -0.40 2.24; Al -2.37 -0.42 -2.26; Al -2.38 -0.42 2.27; Al -0.02 0.20 -3.58; Al -0.02 0.20 3.59; Cu -1.24 -4.09 0.00; Cu 1.19 -4.12 0.00; Cu 1.18 -2.05 3.81; Cu 1.18 -2.06 -3.81; Cu 3.61 1.79 -1.99; Cu 3.60 1.79 1.99; Cu -1.22 -2.06 3.81; Cu -1.22 -2.06 -3.81; Cu -3.65 1.77 -1.98; Cu -3.66 1.77 1.98; Al -4.84 0.22 0.00; Al -0.03 3.41 -3.53; Al -0.03 3.41 3.53; Al 2.38 3.99 -1.64; Al 2.38 3.99 1.64; Al -2.43 3.96 -1.67; Al -2.43 3.96 1.67; Al 2.36 -3.71 2.26; Al 2.37 -3.72 -2.26; Al -2.42 -3.71 2.25; Al -2.42 -3.71 -2.25; Al 2.37 2.03 -4.21; Al 2.37 2.03 4.21; Al -2.42 2.02 -4.21; Al -2.42 2.02 4.21; Cu 3.56 -4.01 0.00; Cu -3.62 -3.97 0.00; Al 4.77 -2.23 -1.49; Al 4.77 -2.23 1.49; Cu 3.57 -2.02 3.76; Cu 3.58 -2.02 -3.76; Cu -3.63 -2.03 -3.76; Cu -3.63 -2.03 3.76; Al -4.84 3.13 0.00; Al 2.38 -0.42 5.38; Al 2.38 -0.42 -5.38; Al -2.41 -0.42 5.37; Al -2.41 -0.42 -5.38; Al -0.02 -4.28 4.10; Al -0.02 -4.29 -4.09; Al -4.82 0.23 -3.60; Al -4.83 0.23 3.60; Al -0.01 1.43 -5.99; Al -0.01 1.43 5.99; Al -0.01 -1.79 -6.06; Al -0.01 -1.79 6.06; Al -4.81 3.40 -3.52; Al -4.81 3.40 3.53; Cu 1.18 3.69 -5.73; Cu 1.18 3.69 5.74; Cu -1.22 3.67 -5.75; Cu -1.22 3.67 5.75; Al 2.38 -3.57 5.47; Al 2.39 -3.57 -5.47; Al -2.43 -3.58 -5.46; Al -2.43 -3.58 5.46; Al 4.77 -4.27 -4.08; Al 4.77 -4.26 4.08; Cu 3.58 3.68 -5.73; Cu 3.58 3.68 5.73; Cu 1.19 -0.14 -7.61; Cu 1.19 -0.14 7.61; Cu -1.20 -0.14 7.61; Cu -1.20 -0.14 -7.61; Cu -3.62 3.67 -5.74; Cu -3.62 3.67 5.74; Al -4.81 1.43 -6.00; Al -4.81 1.43 6.00; Al 4.78 -1.77 6.04; Al 4.78 -1.77 -6.03; Al 2.39 2.11 -7.35; Al 2.39 2.11 7.35; Al -2.41 2.10 -7.35; Al -2.41 2.10 7.36; Al -0.01 -4.18 7.30; Al -0.01 -4.18 -7.30; Cu 3.60 -0.14 7.61; Cu 3.60 -0.14 -7.61; Cu -3.61 -0.15 7.61; Cu -3.61 -0.15 -7.61; Al 2.40 -2.37 7.89; Al -2.40 -2.39 7.88; Al 2.40 -2.38 -7.89; Al -2.40 -2.39 -7.88; Al 0.00 3.96 -7.97; Al -0.01 3.96 7.98; Al 0.00 1.52 9.13; Al 0.00 1.52 -9.13; Al 0.00 -1.67 9.27; Al 0.00 -1.67 -9.27; Al 4.79 -4.17 -7.29; Al 4.79 -4.17 7.29; Al -2.40 0.14 9.83; Al 2.40 0.14 9.83; Al 2.40 0.14 -9.83; Al -2.40 0.14 -9.83; Al -4.81 3.96 -7.98; Al -4.81 3.95 7.98; Cu 1.20 -3.90 -9.56; Cu -1.19 -3.90 9.56; Cu 1.20 -3.90 9.56; Cu -1.19 -3.90 -9.56; Al -4.79 1.52 -9.14; Al -4.79 1.52 9.14; Al -2.39 3.33 9.74; Al 2.40 3.33 -9.73; Al -2.40 3.33 -9.74; Al 2.41 3.33 9.74; Al 4.80 -1.66 9.27; Al 4.80 -1.66 -9.27; Cu 3.61 -3.90 9.56; Cu -3.60 -3.90 -9.56; Cu 3.61 -3.90 -9.56; Cu -3.60 -3.90 9.56; Cu -1.22 1.77 11.36; Cu -1.22 1.77 -11.36; Cu 1.23 1.77 11.36; Cu 1.23 1.77 -11.36; Al -2.39 -2.24 11.10; Al -2.39 -2.25 -11.11; Al 2.41 -2.25 11.11; Al 2.41 -2.25 -11.11; Al 0.01 -0.42 11.71; Al 0.01 -0.42 -11.71; Al 0.01 3.97 11.08; Al 0.01 3.97 -11.08; Cu -3.57 1.77 11.36; Cu -3.57 1.77 -11.36; Cu 3.58 1.77 11.36; Cu 3.58 1.77 -11.36; Al 0.01 -3.66 11.84; Al 0.01 -3.66 -11.84; Al 4.81 -0.42 11.71; Al 4.81 -0.42 -11.71; Al -4.80 3.97 11.08; Al -4.79 3.97 -11.08; Al 4.81 -3.66 11.84; Al 4.81 -3.66 -11.84; Al 0.01 2.25 13.35; Cu -1.20 -1.92 13.35; Cu 1.21 -1.92 13.35; Al -2.39 0.42 13.35; Al 2.41 0.42 13.35; Cu -3.59 -1.92 13.35; Cu 3.60 -1.92 13.35; Al -2.39 3.41 13.35; Al 2.41 3.41 13.35; Al -2.39 -4.17 13.35; Al 2.41 -4.17 13.35; Al -4.79 2.25 13.35"}, "run_times": ["relaxations with the learned potential PET-MAD, which propose the guest's sites, 3 runs (96 to 168 atoms): 72 to 289 s each on 16 vCPUs (AMD EPYC).", "r²SCAN relaxation, 14 runs (96 to 168 atoms): 84 to 2,522 s each on 8 vCPUs (AMD EPYC, Intel Xeon).", "r²SCAN single point, with a search for lower electronic states, in the DFT code (96 atoms): 375 s on 8 vCPUs (AMD EPYC).", "r²SCAN single point, with a search for lower electronic states, in the DFT code, 3 runs (96 to 168 atoms): 397 to 861 s each on 16 vCPUs (AMD EPYC, Intel Xeon).", "PBEsol stresses of the perfect crystal, for its lattice, in the DFT code (6 atoms): 51 s on 16 vCPUs (AMD EPYC).", "PBEsol single point, with a search for lower electronic states, in the DFT code, 2 runs (96 atoms): 158 to 455 s each on 8 vCPUs (AMD EPYC, Intel Xeon).", "RPBE stresses of the perfect crystal, for its lattice, in the DFT code (6 atoms): 49 s on 16 vCPUs (AMD EPYC).", "RPBE single point, with a search for lower electronic states, in the DFT code, 2 runs (96 atoms): 138 to 198 s each on 8 vCPUs (AMD EPYC, Intel Xeon).", "r²SCAN relaxation, in which at least one calculation stopped for want of memory: 744 s on 8 vCPUs (AMD EPYC).", "r²SCAN relaxation (168 atoms): 1,610 s on 16 vCPUs (Intel Xeon).", "r²SCAN single point, with a search for lower electronic states, in the DFT code, 8 runs (168 atoms): 31 to 68 s each on one H100.", "r²SCAN single point, with a search for lower electronic states, in the DFT code, 2 runs (168 atoms): 325 to 611 s each on 32 vCPUs (AMD EPYC).", "PBEsol single point, with a search for lower electronic states, in the DFT code, 3 runs (168 atoms): 20 to 36 s each on one H100.", "PBEsol single point, with a search for lower electronic states, in the DFT code, 2 runs (168 atoms): 178 to 584 s each on 16 vCPUs (AMD EPYC, AMD EPYC 9R45).", "RPBE single point, with a search for lower electronic states, in the DFT code, 3 runs (168 atoms): 23 to 29 s each on one H100.", "RPBE single point, with a search for lower electronic states, in the DFT code, 2 runs (168 atoms): 336 to 449 s each on 16 vCPUs (AMD EPYC, Intel Xeon 6975P-C).", "r²SCAN relaxation, 6 runs (168 atoms): 23 to 38 s each on one H100."]}